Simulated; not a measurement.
{"formula": "SrAgRhF6", "space_group": "P312", "property": "orbital make-up of the electronic states", "method": {"name": "r²SCAN, with Löwdin's projections of the states", "program": "our DFT code", "known_error": "In our tests on 61 crystals, our DFT code and VASP agreed within 0.05 eV on a centre and 1 point on a share nine times in ten, but another choice of orbitals often changes a share by 10 to 60% of itself, and typically moves a centre by 0.1 eV, or by 0.3 for an early metal's d and 0.7 for a metal's p."}, "notes": ["Our DFT code projects the states on free atoms' orbitals, made orthogonal by Löwdin's method, and our own script averages over energy, so counts and shares are approximate.", "A shell's centre is the mean energy of the middle 80% of its filled states, over all its element's atoms, and its marks are the means around their 10% and 90% points. Its count includes its share of the bonds, so a formally empty shell has one too.", "What a shell has below the lowest energy that is counted, as in the 2s bands of N, O and F, is left out, so its count can be short.", "Energies are from the valence-band top, and states are counted down to −12 eV. A shell may have gaps between its marks, so its centre is a mean and needn't be a level. Weight in a distant band can pull a mark far out, and the centre too.", "The shares of the highest filled and the lowest empty state are means over any states that are degenerate with them. Those within 0.3 eV can differ, since a flatter band nearby can outweigh that state.", "The rest of the states lies in shells that aren't named, such as most elements' outer s, or in no orbital, as between the atoms. Most metals' empty p shells aren't projected on, so their neighbours' counts and shares take in part of that weight.", "The empty d shell of Sr is projected on for the shares, and not for the counts.", "The d shell of Sr is wide enough to take in part of the neighbours' states, so its weight in the filled states can be too high.", "The remaining notes are on the crystal's structure and ground state.", "r²SCAN puts Cu's and Ag's filled d levels too high, so such a compound's gap is typically 1 to 2 eV too narrow, and can close."], "values": {"filled_shells": {"Ag 4d": {"electrons_per_atom": 10.0, "centre_eV": -0.84, "lower_mark_eV": -2.6, "upper_mark_eV": -0.1}, "Rh 4d": {"electrons_per_atom": 7.0, "centre_eV": -1.92, "lower_mark_eV": -6.0, "upper_mark_eV": -0.1}, "F 2p": {"electrons_per_atom": 5.6, "centre_eV": -4.37, "lower_mark_eV": -5.8, "upper_mark_eV": -2.5}}, "shares_within_0.3_eV_of_the_valence_band_top_percent": {"Rh 4d": 44, "Ag 4d": 31, "F 2p": 23, "Sr 4d": 1, "the rest": 1}, "shares_within_0.3_eV_of_the_conduction_band_bottom_percent": {"Rh 4d": 66, "F 2p": 26, "Sr 4d": 2, "the rest": 6}, "shares_of_the_highest_filled_state_percent": {"Ag 4d": 38, "Rh 4d": 35, "F 2p": 26, "the rest": 1}, "shares_of_the_lowest_empty_state_percent": {"Rh 4d": 65, "F 2p": 23, "Sr 4d": 5, "the rest": 8}}, "structure": {"cell": {"a": 5.774, "c": 4.96}, "sites": [["Ag", "1a", 0, 0, 0], ["Sr", "1d", "1/3", "2/3", 0.5], ["Rh", "1e", "2/3", "1/3", 0], ["F", "6l", 0.3882, 0.0447, 0.7728]], "relaxed_in": "r²SCAN", "starting_structure": "a calculated one from the Alexandria database"}, "ground_state": {"method": "r²SCAN", "program": "our DFT code", "energy_above_hull_meV_per_atom": 49, "magnetic_order": "none"}, "run_times": {"this_property": ["Our DFT code, r²SCAN single point with density of states, 2 runs (9 atoms, 5×5×5 k-mesh, 11×11×11 k-mesh for the density of states): 12 to 15 s each on 16 vCPUs (AMD EPYC).", "Of these, the runs added for the analysis of the shells (methods run: r²SCAN) used 4.0 vCPU-minutes.", "Of these, the runs added for the analysis of the band edges (methods run: r²SCAN) used 3.2 vCPU-minutes.", "A calculation may also rest on runs that weren't added for it."]}}